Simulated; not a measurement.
{"formula": "ZrCuGe", "space_group": "Pnma", "property": "surface energy and work function", "of": {"face": "(1 0 0)", "termination": "Zr, with Cu at 1.08 Å beneath it as cut"}, "method": {"name": "r²SCAN on a slab", "program": "dft", "known_error": "In our r²SCAN tests, work functions were 0.2 eV too low on average and up to 0.7 (37 faces of 16 crystals), and five elements' mean surface energies within 21% of measurement; compounds' are untested."}, "notes": ["The surface stress is rough: in our test on one face of a metal, it went from 0.8 to 1.9 N/m with the mesh and the thickness.", "The cut parts a slightly buckled plane of atoms, and a face that ends in the whole plane can have very different values.", "The cut breaks 20.4 Zr–Cu (2.86 to 2.99 Å), 13.6 Zr–Ge (2.84 Å), 13.6 Zr–Zr (3.37 to 3.53 Å) and 6.8 Cu–Ge (2.60 Å) bonds per nm², for the two new faces together.", "The slab is bare and stoichiometric. A learned potential (PET-OMat) chose its cut and starting positions, from which r²SCAN relaxed it. A reconstruction may have been missed, and no other thickness was tried."], "values": {"surface_energy_J_per_m2": 2.12, "work_function_eV": 2.78, "tensile_surface_stress_averaged_over_directions_N_per_m": -0.3, "outer_atoms_move_out_from_slab_middle_A": {"Zr": -0.29}}, "structure": {"cell": {"a": 6.56, "b": 4, "c": 7.367}, "sites": [["Zr", "4c", 0.0086, 0.25, 0.1973], ["Cu", "4c", 0.1734, 0.25, 0.5783], ["Ge", "4c", 0.2784, 0.25, 0.9013]], "relaxed_in": "r²SCAN", "starting_structure": "a calculated one from the Materials Project", "slab": {"atoms": 24, "thickness_A": 13.1, "surface_cell": {"a": 4.0, "b": 7.37, "gamma": 90.0}}}, "ground_state": {"method": "r²SCAN", "program": "dft", "energy_above_hull_meV_per_atom": 5, "magnetic_order": "none"}, "notes_on_the_results": {"notes": ["The remaining notes are on the crystal's structure and ground state.", "The crystal lies 5 meV per atom above another structure of this formula, one built by analogy with a form of HfCuGe, in space group I4/mmm."]}, "run_times": {"this_property": ["The learned potential PET-OMat, first guess at the structure, which DFT may not use (12 atoms): 10 s on 4 vCPUs (AMD EPYC).", "The learned potential PET-OMat, screening and relaxations of candidate slabs, 3 runs (at most 112 atoms): from 46 s (1 face) to 3.7 min (13 faces) on 16 vCPUs, summing to 5.7 min.", "r²SCAN relaxation in a fixed cell (60 atoms, 20 k-points, cell with vacuum, 6 steps): 1.8 min on 16 vCPUs (AMD EPYC).", "r²SCAN single point (60 atoms, 48 k-points, cell with vacuum): 6 s on one H100 GPU.", "r²SCAN single point (12 atoms, 1,248 k-points): 70 s on 4 vCPUs (Intel Xeon 6975P-C).", "r²SCAN relaxation in a fixed cell, 2 runs (24 atoms, cell with vacuum, 5 steps): 24 s (60 k-points) and 39 s (50 k-points) on 16 vCPUs.", "r²SCAN single point, 4 runs: from 12 s (12 atoms, 1,134 k-points) to 70 s (24 atoms, 112 k-points, cell with vacuum) on 16 vCPUs, summing to 3.0 min.", "Together these used 3.1 vCPU-hours and 6 s of an H100.", "These runs were for 3 cuts of its faces together."]}}